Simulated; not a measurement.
{"formula": "Hf3CuC", "space_group": "Cmcm", "property": "optical response and colour of a metal", "method": {"name": "r²SCAN", "program": "dft", "known_error": "In our tests on 21 metals, its reflectance near 633 nm missed the measured one by 4 percentage points in the median, but by 19 to 28 in copper, TiN and AuAl₂, and in an earlier test by 38 in VN."}, "notes": ["The spectrum is that of independent particles, without local fields or spin–orbit coupling. The free electrons' damping isn't calculated, but taken as 0.1 eV. The transitions between bands are smeared by 0.1 eV, and their lifetimes, which would smooth peaks and dips, are left out.", "A reflectance is a flat surface's at normal incidence, and the colour is that of its mirror reflection in daylight. They and ε are means over polarisations. The film is free-standing and has that mean ε, and the sunlight is AM1.5G. The sphere is far smaller than the wavelength, and a value for a range is a mean over photon energy. The dip is the lowest clear local minimum from 390 to 750 nm, and its place is only rough.", "r²SCAN puts the filled d bands of Cu too high, so any transitions from them begin too low, in a true metal by some tenths of an eV.", "The lowest plasmon is taken as the first energy at which ε₁ rises through zero with an ε₂ under 2, or under 5 if that zero is sharp. The strongest peak of energy loss can lie far higher. Over 8 eV ε₁ often grazes zero, so the plasmon can be many eV wide, and another zero could have counted. Its energy hasn't been tested against measurement."], "values": {"unscreened_plasma_energy_of_free_electrons_eV": 2.86, "least_unscreened_plasma_energy_over_polarisations_eV": 2.42, "polarisation_of_plasmon_and_onset": "along a", "lowest_plasmon_eV": 18.27, "interband_onset_eV": null, "reflectance_percent": {"450 nm": 36, "550 nm": 51, "633 nm": 57, "650 nm": 57}, "permittivity_at_633_nm": {"ε1": -4.3, "ε2": 17}, "dip_in_reflectance": {"wavelength_nm": 420, "reflectance_percent": 32}, "interband_ε2": {"0.5 eV": 48, "0.75 eV": 41, "1 eV": 32, "1.25 eV": 32, "1.5 eV": 26, "2 eV": 16, "3 eV": 8.1, "5 eV": 7.8}, "plasmonic_quality_−ε1/ε2_at_633_nm": 0.25, "colour_CIELAB": {"L*": 77, "a*": 1, "b*": 17, "C*": 17}, "sunlight_absorbed_by_an_opaque_piece_percent": 46, "daylight_through_a_10_nm_film_percent": 35, "width_of_hyperbolic_range_eV": 0.0, "absorption_of_a_small_sphere_in_water_um2_per_um3": {"400 to 700 nm": 22, "700 to 1350 nm": 5.1}, "mean_interband_ε2_from_800_to_2500_nm": 35}, "structure": {"cell": {"a": 3.318, "b": 11.212, "c": 8.814}, "sites": [["Hf", "4c", 0, 0.0603, 0.25], ["Hf", "8f", 0, 0.3705, 0.059], ["Cu", "4c", 0, 0.7504, 0.25], ["C", "4a", 0, 0, 0]], "relaxed_in": "r²SCAN", "starting_structure": "a calculated one from the Alexandria database"}, "ground_state": {"method": "r²SCAN", "program": "dft", "energy_above_hull_meV_per_atom": 0, "magnetic_order": "none"}, "notes_on_the_results": {"notes": ["The free electrons' plasma energy is 2.86 eV (3.5 along a, 2.4 along b and 2.5 along c). The plasmon is given for light polarised along a, where the crystal conducts best. That polarisation's ε₁ first rises through zero at 0.47 eV, but with an ε₂ of 65 that is too damped to count as a plasmon. The lowest zero that is sharp, or has little loss, is the plasmon at 18.27 eV.", "Up to 8 eV, the mean ε₂ of the transitions between bands has a local peak of 9.6 at 4.2 eV. For light polarised along a, the ε₂ of the transitions between bands is already over 1 at 0.3 eV, the lowest energy that is looked at, so no onset is given. A clear window, in which it stays under 1 just above the plasmon, is looked for only where the plasmon lies under 5 eV.", "At 633 nm, depending on the polarisation, it reflects 55% along a, 55% along b and 61% along c, a contrast of 6 points.", "Between 0.5 and 5 eV, a small sphere of it in water absorbs with its most prominent peak at 2.76 eV, where its cross-section for each volume is 29 μm² per μm³ and ε is −0.66 + 6.4i for the polarisation that absorbs most. By 5 eV that cross-section has risen further, to 44. The sphere's plasmon needs ε₁ near −3.5 and a small ε₂.", "From 6.09 eV to 7.32 eV, ε₁ is negative for one polarisation and positive for another, and that is the widest of several such stretches. But to count as hyperbolic it has to be larger in size than ε₂ in both, and no such range is 0.05 eV wide. Within that stretch it comes nearest at 6.88 eV, where ε is −0.76 + 6.0i along a, 1.8 + 8.3i along b and 2.3 + 7.1i along c."]}, "run_times": {"this_property": ["r²SCAN single point with independent-particle optics (10 atoms, 432 k-points, 216-point k-mesh for the optics, 183 bands, k·p interpolation between the k-points): 2.5 min on 4 vCPUs (AMD EPYC)."]}}